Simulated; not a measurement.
{"formula": "Ni6AlGe", "space_group": "P4/mmm", "property": "Bader charges", "method": {"name": "r²SCAN, with Bader's analysis of the density", "program": "our DFT code", "known_error": "In our tests on over 100 crystals, our DFT code's and VASP's mean charges of an element differed by 0.01 e in the median, and by about 0.3 e at most, in perchlorates, where our DFT code's match a calculation with all the electrons."}, "notes": ["Sites are numbered by element in the order of the structure's list, and are given only where an element's atoms differ by 0.05 e or more.", "A Bader charge is not an oxidation state: in a salt it's usually smaller, and in an alloy it also counts how the atoms share the space.", "Our own script averages the atoms' charges, and gives any maximum of the density on a bond between two like atoms of a non-metal or metalloid to those atoms.", "Electrons between the atoms, as in an electride, count as an atom's unless the density has a maximum there."], "caution": "The crystal's structure or ground state is in some doubt; see the notes after the results.", "structure": {"cell": {"a": 3.528, "c": 7.066}, "sites": [["Ni", "1a", 0, 0, 0], ["Ni", "1b", 0, 0, 0.5], ["Ni", "4i", 0, 0.5, 0.2501], ["Al", "1c", 0.5, 0.5, 0], ["Ge", "1d", 0.5, 0.5, 0.5]], "relaxed_in": "r²SCAN", "starting_structure": "a calculated one from the Materials Project"}, "values": {"mean_charges_e": {"Ni": -0.38, "Al": 2.05, "Ge": 0.22}, "charges_of_unlike_sites_e": {"Ni1": -0.64, "Ni2": -0.09, "Ni3": -0.38}, "mean_basin_volumes_Å3": {"Ni": 11.8, "Al": 5.0, "Ge": 12.3}}, "ground_state": {"method": "r²SCAN", "program": "our DFT code", "energy_above_hull_meV_per_atom": 0, "magnetic_order": "ferromagnetic"}, "notes_on_the_results": {"notes": ["The remaining notes are on the crystal's structure and ground state.", "DFT often gives a metal weak moments that the real one lacks, so this one's may not be real."]}, "run_times": {"this_property": ["Our DFT code, r²SCAN single point with Bader charges (8 atoms, 968 k-points, spin-polarised): 75 s on 4 vCPUs (AMD EPYC)."]}}